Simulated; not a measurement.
{"formula": "Yb2CdS4", "space_group": "Fd-3m", "property": "relaxed structure and ground state", "method": {"name": "BEEF-vdW", "program": "VASP 6.6.1", "in_general": "The crystal is relaxed with density functional theory in VASP, a plane-wave PAW code, using BEEF-vdW, a nonlocal van der Waals functional that was trained on molecules, solids and surfaces, with spin. DFT starts from a learned potential's guess (PET-MAD or PET-OMat) where that lies near the starting structure, and from the starting structure too where the guess goes far. A few collinear magnetic orders are tried wherever a moment survives, and the relaxation keeps the starting symmetry unless such an order lowers it. All this is at 0 K, for perfectly ordered crystals, without zero-point energy, spin–orbit coupling or a Hubbard U. VASP gives the energies, forces and stresses, and our own optimiser moves the atoms and the cell, with the stress corrected for the finite cutoff.", "caveats": ["The ground state's runs didn't search the filling of the open d or f shell, so a state of lower energy, perhaps with a gap, may have been missed."]}, "notes": ["Yb's 4f electrons are in the valence. Functionals often place such levels poorly, and we haven't tested BEEF-vdW on them."], "values": {"volume_Å3_per_atom": 25.96, "density_g_per_cm3": 5.36, "formation_energy_eV_per_atom": -1.361, "band_gap_eV": 0.0, "magnetic_order": "antiferromagnetic", "net_spin_moment_μB_per_formula_unit": 0.0, "largest_atomic_spin_moment_μB": 0.45}, "structure": {"origin_choice": 2, "cell": {"a": 11.329}, "sites": [["Yb", "16c", 0, 0, 0], ["Cd", "8b", 0.375, 0.375, 0.375], ["S", "32e", 0.2425, 0.2425, 0.2425]], "relaxed_in": "BEEF-vdW", "starting_structure": "a calculated one from the Materials Project", "before_relaxation": {"space_group": "Fd-3m", "origin_choice": 2, "cell": {"a": 11.348}, "sites": [["Yb", "16c", 0, 0, 0], ["Cd", "8b", 0.375, 0.375, 0.375], ["S", "32e", 0.2451, 0.2451, 0.2451]]}}, "notes_on_the_results": {"notes": ["Relaxed Yb₂CdS₄: space group Fd-3m, 14 atoms in the primitive cell, 25.96 Å³ per atom, 5.36 g/cm³", "Neighbours: Yb has 6 S at 2.75 Å [YbS₆ octahedron, angles 86 to 94°]. Cd has 4 S at 2.60 Å [CdS₄ tetrahedron]. S has 1 Cd at 2.60 Å and 3 Yb at 2.75 Å.", "Formation energy: −1.361 eV per atom, from fcc Yb (space group Fm-3m), hcp Cd (space group P6_3/mmc) and orthorhombic S₈ (space group Fddd).", "Magnetism: undecided, since the lowest states are too close to rank with confidence. One has a net moment of 1.3 μB per formula unit, and the results here are for another, which is antiferromagnetic, with no net moment. Spins are opposed in 1/3 of the Yb–Yb pairs at 4.01 Å. The spins form (100) layers 2.8 Å apart, two up and two down. The moments within atomic spheres, whose radii are about 0.4 of each atom's shortest bond and so grow with it, are Yb ±0.45; S ±0.08 and ±0.04 μB. DFT often gives a metal weak moments that the real one lacks, so these may not be real.", "This is the lowest state found from 14 collinear starts. On the structure relaxed from parallel spins, rougher runs with fewer k-points give the states these energies in meV per Yb, by the share of Yb–Yb pairs that are opposed: this order (1/3 at 4.01 Å and 2/3 at 6.94 Å), −0.9; parallel, 0; half at 4.01 Å and half at 6.94 Å, +4.5; 2/3 at 4.01 Å and 1/3 at 6.94 Å, +5.3. With the full k-points, and relaxed only where that promised a gain, this state lies 2.9 meV per Yb below parallel spins. Relaxing this order promised next to no gain, so its structure is the one to which the parallel start relaxed. The list leaves out further states, from +6.4 up.", "Band gap (BEEF-vdW): none, so it is a metal. The density of states at the Fermi level, averaged over about 0.1 eV, is 1.37 per eV per atom."]}, "run_times": {"this_calculation": ["VASP, BEEF-vdW single point, 16 runs (14 atoms): from 2.0 min (16 k-points, spin-polarised, light settings) to 89 min (3×3×3 k-mesh, spin-polarised, light settings) on 16 vCPUs, summing to 5.6 h.", "VASP, BEEF-vdW single point, 3 runs (28 atoms, spin-polarised): from 8.8 min (32 k-points, light settings) to 48 min (64 k-points) on 32 vCPUs, summing to 91 min.", "The learned potential PET-OMat, finite-difference Hessian to precondition DFT's relaxation, 2 runs (14 atoms): 7 to 13 s each on 4 vCPUs (AMD EPYC).", "VASP, BEEF-vdW relaxation, 2 runs (14 atoms, spin-polarised): 18 min (4×4×4 k-mesh, 5 steps) and 18 min (128 k-points, 3 steps) on 16 vCPUs (AMD EPYC).", "VASP, BEEF-vdW single point with band energies (28 atoms, 64 k-points, bands at 42 k-points, spin-polarised): 59 min on 32 vCPUs (AMD EPYC).", "Together these used 179 vCPU-hours."]}}